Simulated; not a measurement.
{"formula": "RhSbAs", "space_group": "P2_1/c", "property": "point defect", "of": {"defect": "Si on As's site"}, "method": {"name": "HSE06 supercell at one k-point, with the atoms held where r²SCAN left them after a search in PBEsol, and corrected for its size", "program": "VASP 6.6.1, with our DFT code for the band gap and the permittivities, and pydefect 0.10.1 for the correction"}, "notes": ["Charges from +1 to −1 were calculated, in a supercell of 72 atoms whose images lie 11.7 Å apart. There, at one mean-value k-point, away from Γ, VASP relaxed eight defect structures with PBEsol, and then, with r²SCAN, the best at each charge that the defect held. A relaxation stops, often at its first step in the second functional, once it is predicted to gain under 4 meV more in the first or 8 meV in the second, and that gain is counted. One that runs out of steps may have up to 50 meV left. The size correction (after Kumagai and Oba) uses a static permittivity of 29 to 31 by axis, from our DFT code's perturbation theory with r²SCAN. That functional gives this crystal a direct gap of only 0.50 eV, so the permittivity is a rough one, from a coarse k-mesh that avoids the points of high symmetry.", "This method can miss carriers that trap themselves on low-spin Co in its oxides, so it may miss one on Rh here, and a shallow level may in truth be deep.", "Only the nearest neighbours are listed, so longer bonds may be left out.", "A shallow level's depth isn't the hybrid's own, since the model takes its mass and permittivity from the study in r²SCAN."], "caution": "Some of these results are doubtful; see the notes after them.", "structure": {"cell": {"a": 6.384, "b": 6.352, "c": 6.433, "beta": 114.83}, "sites": [["Rh", "4e", 0.2152, 0.008, 0.2062], ["Sb", "4e", 0.3445, 0.6285, 0.134], ["As", "4e", 0.1524, 0.1368, 0.8252]], "relaxed_in": "r²SCAN", "starting_structure": "a calculated one from the Materials Project"}, "values": {"host_band_gap_eV": 0.59, "stable_charges": [0, -1], "transition_levels": [{"charges": "0/-1", "above_valence_band_eV": 0.0, "below_conduction_band_eV": 0.59, "kind": "shallow acceptor"}]}, "ground_state": {"method": "r²SCAN", "program": "our DFT code", "energy_above_hull_meV_per_atom": 0, "magnetic_order": "none"}, "notes_on_the_results": {"notes": ["VASP then ran HSE06 on two of the defect's structures and on the perfect cell, with the atoms held. Those are the states that were stable in r²SCAN or might become so, and the hybrid hasn't tested any other charge. The valence-band top is the perfect cell's highest level, moved by r²SCAN's step from its k-point to the true top, and the gap of 0.6 eV is HSE06's by our DFT code. These values leave out spin–orbit coupling, which narrows the ground state's gap by 0.03 eV.", "As the Fermi level rises through the gap, the defect's charge goes from 0 to −1. (0/−1) is shallow: no deeper state of its hole was found, and a hydrogen-like model with a calculated band mass of 0.43 free-electron masses binds it by under 0.01 eV. No positive state was found to be stable in the gap.", "Counting from the valence-band top, the study from r²SCAN's energies, in the same gap, has (0/−1) shallow, under 0.01 eV from the valence-band top by a hydrogen-like model.", "At a charge of −1, it has 3 Rh at 2.42 Å and 1 Sb at 2.65 Å, where As had 3 Rh at 2.46 Å and 1 Sb at 2.67 Å.", "In HSE06 some of the charge is in a band at a charge of 0, so that state is left out.", "These further numbers aren't settled. A state at a charge of 0 isn't counted, since some of the charge is in a band. If it is counted, then by HSE06's own states, at 0 and −1, (0/−1) lies 0.10 eV above the valence-band top. The energy of so spread a hole depends on the cell. At its one k-point, the perfect crystal's highest filled level lies 0.14 eV below the valence-band top, and the hole gains up to 0.09 eV by exchange with itself.", "The remaining notes are on the crystal's structure and ground state.", "In r²SCAN, a gap as narrow as this crystal's is often half the real one, or less."], "on_the_method": {"known_error": "Only two deep acceptors' levels were checked, which were 0.06 and 0.13 eV deeper than measured."}}, "run_times": {"this_property": ["Our DFT code, r²SCAN single point (12 atoms, 40 k-points): 6 s on 4 vCPUs (AMD EPYC 9R45).", "Our DFT code, HSE06 single point with band energies (12 atoms, 72 k-points, bands at 8 k-points): 3.7 min on 16 vCPUs (AMD EPYC).", "Our DFT code, r²SCAN single point with band energies (12 atoms, 90 k-points, bands at 4 k-points): 15 s on 4 vCPUs (AMD EPYC).", "Our DFT code, r²SCAN DFPT permittivity and Born charges with their ground state (12 atoms, 36 k-points): 2.7 min on 16 vCPUs (AMD EPYC).", "Our DFT code, r²SCAN DFPT Γ-point phonons with their ground state (12 atoms, 36 k-points): 12 min on 16 vCPUs (AMD EPYC).", "pydefect, finite-size charge corrections, 8 runs: 2 to 3 s each on 4 vCPUs, summing to 21 s.", "Its runs, timed or not, include those on the perfect crystal, and the semilocal search for the defect's structures."]}}